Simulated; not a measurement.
{"formula": "C8H9NO6", "space_group": "Pc", "property": "electric field gradients and quadrupole couplings", "method": {"name": "r²SCAN+rVV10", "program": "dft", "known_error": "In our tests on 74 crystals, 83 quadrupole couplings of various elements lay typically 10% from the measured ones, and within 25% four times in five, though small ones can be far off."}, "notes": ["The gradients are for atoms at rest. Vzz is the tensor's principal value of largest size. A coupling is the size of eQVzz/h, for the isotope's tabulated quadrupole moment Q (Stone, IAEA, INDC(NDS)-0833, 2021). A site's number counts its element's sites in the structure's order.", "Our tests had no ²H, and no ¹⁴N in a molecule. Where water or a CH₃, NH₃ or NH₄ group turns, a measured coupling is an average, and can be far smaller.", "The remaining notes are on the crystal's structure and ground state.", "In a crystal of molecules, the gap in r²SCAN+rVV10 was typically 35 to 45% narrower than by G₀W₀ in our tests."], "caution": "Some of these results are doubtful; see the notes after them.", "structure": {"cell": {"a": 3.882, "b": 13.105, "c": 8.56, "beta": 102.37}, "sites": [["C", "2a", 0, 0.0522, 0], ["C", "2a", 0.0181, 0.2571, 0.3538], ["C", "2a", 0.0534, 0.1239, 0.867], ["C", "2a", 0.1256, 0.4344, 0.4269], ["C", "2a", 0.1604, 0.2325, 0.9269], ["C", "2a", 0.263, 0.2306, 0.4877], ["C", "2a", 0.3661, 0.4023, 0.5594], ["C", "2a", 0.9469, 0.361, 0.3192], ["H", "2a", 0.0767, 0.4847, 0.9059], ["H", "2a", 0.2881, 0.0935, 0.8298], ["H", "2a", 0.331, 0.1523, 0.5183], ["H", "2a", 0.3479, 0.1296, 0.1333], ["H", "2a", 0.514, 0.4548, 0.6456], ["H", "2a", 0.6261, 0.2814, 0.6851], ["H", "2a", 0.5928, 0.3313, 0.1269], ["H", "2a", 0.7908, 0.0778, 0.6563], ["H", "2a", 0.8858, 0.1979, 0.2759], ["O", "2a", 0.0146, 0.307, 0.8537], ["O", "2a", 0.2098, 0.065, 0.1416], ["O", "2a", 0.4132, 0.2341, 0.0517], ["O", "2a", 0.7197, 0.3915, 0.1907], ["O", "2a", 0.7608, 0.126, 0.7406], ["O", "2a", 0.7824, 0.0165, 0.4769], ["N", "2a", 0.4332, 0.3024, 0.587]], "relaxed_in": "r²SCAN+rVV10", "starting_structure": "a measured one from the Crystallography Open Database"}, "values": {"sites": {"C1": {"Vzz_1e21_V_per_m2": 3.94, "asymmetry": 0.75}, "C2": {"Vzz_1e21_V_per_m2": 2.05, "asymmetry": 0.3}, "C3": {"Vzz_1e21_V_per_m2": 3.02, "asymmetry": 0.56}, "C4": {"Vzz_1e21_V_per_m2": 2.28, "asymmetry": 0.34}, "C5": {"Vzz_1e21_V_per_m2": 3.66, "asymmetry": 0.36}, "C6": {"Vzz_1e21_V_per_m2": -3.34, "asymmetry": 0.82}, "C7": {"Vzz_1e21_V_per_m2": -3.47, "asymmetry": 0.81}, "C8": {"Vzz_1e21_V_per_m2": -3.77, "asymmetry": 0.74}, "H1": {"Vzz_1e21_V_per_m2": 2.68, "asymmetry": 0.08, "isotope": "2H", "quadrupole_coupling_size_MHz": 0.185, "highest_NQR_line_MHz": 0.143}, "H2": {"Vzz_1e21_V_per_m2": 2.36, "asymmetry": 0.11, "isotope": "2H", "quadrupole_coupling_size_MHz": 0.163, "highest_NQR_line_MHz": 0.126}, "H3": {"Vzz_1e21_V_per_m2": 2.87, "asymmetry": 0.07, "isotope": "2H", "quadrupole_coupling_size_MHz": 0.198, "highest_NQR_line_MHz": 0.152}, "H4": {"Vzz_1e21_V_per_m2": 2.31, "asymmetry": 0.2, "isotope": "2H", "quadrupole_coupling_size_MHz": 0.159, "highest_NQR_line_MHz": 0.127}, "H5": {"Vzz_1e21_V_per_m2": 2.73, "asymmetry": 0.07, "isotope": "2H", "quadrupole_coupling_size_MHz": 0.189, "highest_NQR_line_MHz": 0.145}, "H6": {"Vzz_1e21_V_per_m2": 2.59, "asymmetry": 0.12, "isotope": "2H", "quadrupole_coupling_size_MHz": 0.179, "highest_NQR_line_MHz": 0.139}, "H7": {"Vzz_1e21_V_per_m2": 1.94, "asymmetry": 0.22, "isotope": "2H", "quadrupole_coupling_size_MHz": 0.134, "highest_NQR_line_MHz": 0.108}, "H8": {"Vzz_1e21_V_per_m2": 3.19, "asymmetry": 0.19, "isotope": "2H", "quadrupole_coupling_size_MHz": 0.221, "highest_NQR_line_MHz": 0.176}, "H9": {"Vzz_1e21_V_per_m2": 2.91, "asymmetry": 0.07, "isotope": "2H", "quadrupole_coupling_size_MHz": 0.201, "highest_NQR_line_MHz": 0.154}, "O1": {"Vzz_1e21_V_per_m2": -13.1, "asymmetry": 0.29, "isotope": "17O", "quadrupole_coupling_size_MHz": 8.13, "highest_NQR_line_MHz": 2.4}, "O2": {"Vzz_1e21_V_per_m2": 11.6, "asymmetry": 0.33, "isotope": "17O", "quadrupole_coupling_size_MHz": 7.19, "highest_NQR_line_MHz": 2.11}, "O3": {"Vzz_1e21_V_per_m2": 10.5, "asymmetry": 0.78, "isotope": "17O", "quadrupole_coupling_size_MHz": 6.5, "highest_NQR_line_MHz": 1.78}, "O4": {"Vzz_1e21_V_per_m2": 13.6, "asymmetry": 0.22, "isotope": "17O", "quadrupole_coupling_size_MHz": 8.39, "highest_NQR_line_MHz": 2.49}, "O5": {"Vzz_1e21_V_per_m2": 16.5, "asymmetry": 0.94, "isotope": "17O", "quadrupole_coupling_size_MHz": 10.2, "highest_NQR_line_MHz": 2.72}, "O6": {"Vzz_1e21_V_per_m2": -13.4, "asymmetry": 0.2, "isotope": "17O", "quadrupole_coupling_size_MHz": 8.26, "highest_NQR_line_MHz": 2.46}, "N": {"Vzz_1e21_V_per_m2": 2.63, "asymmetry": 0.65, "Vzz_axis": "at 88° to the line to its nearest atom, an H", "isotope": "14N", "quadrupole_coupling_size_MHz": 1.3, "highest_NQR_line_MHz": 1.18}}}, "ground_state": {"method": "r²SCAN+rVV10", "program": "dft", "energy_above_hull_meV_per_atom": 175, "magnetic_order": "none"}, "notes_on_the_results": {"notes": ["By Löwdin's projections, N's p orbital along the axis of Vzz holds 1.19 electrons, and the two across it 1.38 each on average. These counts move charge from anions to cations, so they compare only between sites with like neighbours, and to about 0.03 electron. In our tests an imbalance of under 0.2 electron followed the gradient poorly.", "Where the asymmetry is near 1, Vzz's sign and axis say little.", "The remaining notes are on the crystal's structure and ground state.", "Its volume ends 6% smaller than in the measured structure from which it began. The calculation leaves out thermal and zero-point expansion."]}, "run_times": {"this_property": ["r²SCAN+rVV10 single point with electric field gradients (48 atoms, 96 k-points): 35 s on 16 vCPUs (Intel Xeon).", "r²SCAN+rVV10 single point (48 atoms, 96 k-points): 45 s on 16 vCPUs (Intel Xeon).", "Together these used 21 vCPU-minutes."]}}